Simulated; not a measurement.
{"film": "amorphous SiO₂ with one OH group to six Si", "gas": "He", "method": "Plane-wave PAW DFT in VASP 6.6.1, at Γ, in fixed periodic cells with one neutral molecule or atom of the gas. The learned potential PET-MAD-S 1.6, with D3, proposed the sites and paths, and chose the optimiser's steps. Any structure here was then relaxed on r²SCAN+rVV10's own forces, with a cutoff of 400 eV and VASP's standard PAW datasets for most non-metals. Those settings also gave the vibrations, and leave multiple bonds such as N₂'s about 1% too long. Energies are single points at those structures, with more accurate datasets and a cutoff of 600 eV, in r²SCAN+rVV10, rev-vdW-DF2, PBE0-D3(BJ) and r²SCAN. The last lacks long-range dispersion, and any of them may prefer another site or path than the first's. Spin is assumed to be absent. Energies have no zero-point or thermal term, unless they say so.", "cells": "The film is modelled by 5 periodic cells, with no surface, which were chosen from 12 for a low energy and a wide gap. Each was built from chosen groups, with no dangling bond, by Wooten, Winer and Weaire's bond switching on our own rough springs, at a chosen 2.15 g/cm³, so its chemistry is assumed, and a deposited film has more defects. The learned potential PET-MAD-S 1.6 then relaxed each, with or without a brief anneal, and kept whichever of 60 or more local disturbances lowered it, and r²SCAN+rVV10 relaxed it to zero stress. This case tried 5 of them, with their atoms relaxed again in VASP.", "check_against_measurements": "This case has no verdict of its own. r²SCAN+rVV10's medians, with zero-point energy, were compared with measurements by marks that were set beforehand. Plain, melt-quenched amorphous SiO₂ passes, against silica glass. For He, Ne, H₂, O₂, Ar and N₂ the barriers to diffusion are off by 0.11 eV (14%) on average, and the permeabilities, at 200 to 1,000 °C, by a factor of 5. With Kr too, the permeabilities' activation energies are off by 0.16 eV (19%). Ar's barriers are too high, and O₂'s and N₂'s too low. SiO₂ of ordinary density that was built by bond switching is too open: its permeabilities are about 30 times too high, and their activation energies just miss their mark of 25%. A looser set of four barriers to diffusion, whose real films may differ from these cells, is off by 44%, and misses its mark of 35%. He's in amorphous ZrSiO₄ is within 1%, and water's is too low by under 10% in SiO₂ and by about a quarter in porous SiCOH, but H₂'s in hydrogenated carbon is six times too high. Against membranes that probably have pores or defects, with no mark, the activation energies of He and H₂ in SiC:H are six to eight times too high, and in the most methylated SiCOH, He's is about 20% too high and CO₂'s a third of the measured one. So a deposited film may pass a gas far more easily than these cells do.", "known_errors": "These are of the barrier to permeation in r²SCAN+rVV10, with percentages of the values' mean size. A case's cells scatter by 0.42 eV (37%) on average, as a standard deviation, so a median of five is itself rough. In cells of 22 films, nearly all of light elements, eight k-points or single points in a second code (our DFT code) each moved it by under 0.01 eV (under 1%) on average. Relaxing at the final settings moved it by 0.02 eV (1%), mostly through one cell that fell by a fifth. In the learned potential, eight copies of the cell with one molecule lowered it by 0.04 eV (3%) on average, and by up to 0.12 eV, in the 20 that converged. A harder search from another seed gave the same value, to 0.03 eV, in 24 of 28 cells, a lower one in two, a higher one in one, and no path in one. ", "film_alone": {"atoms_in_a_cell": {"Si": 36, "O": 75, "H": 6}, "density_g_per_cm3": 2.19, "median_gap_at_Γ_eV": {"r²SCAN+rVV10": 6.13, "rev-vdW-DF2": 5.36, "PBE0-D3(BJ)": 8.2, "r²SCAN": 6.26}}, "definitions": "A cell's path is the lowest that was found on which the gas can go on without end, in any one direction, through the periodic film. A window is a narrow place between two voids, and a top is a maximum of the energy along a path. The barrier to permeation is the highest top's energy minus the free gas's, and is negative where the whole path lies below that. The barrier to diffusion is that top's energy minus the cell's lowest site's, for a gas that has come to equilibrium among the sites. The gas has to stay whole, with no new covalent bond, though it may bind to a metal's ion, and H₂O, NH₃, HF and H₂ to any cation. Nothing here includes pinholes, cracks, grain boundaries, pores wider than a cell or transport after a reaction, any of which can carry far more in a real film. The potential searched the windows, dropping any hop in which the gas reacts, and it alone shows that a path joins up. DFT converged those of its tops that could be the highest, and their rivals, and then relaxed to both sides of the highest. A ring is a loop of the film's bonds at that top. The gas is followed in straight lines from the top to the minima on both sides, and may cross the smallest ring well before or after the top, which counts only if that ring is still whole. A larger ring is also named if one was found around the gas at the top. A top's lowest vibration is taken for the one along the path, and is left out. The gas's vibrations are harmonic, with the film held. One whose force constant is negative or under 0.05 eV/Å² is listed as soft, and is raised to that wherever it's used. The film's strain energy is that of its atoms as they stand, with the gas taken away, minus the relaxed film's. Two of the film's atoms count as bonded up to 0.33 Å beyond their covalent radii's sum, but not a metal to a metal, Si or Ge, nor two cations that only share an edge. A bond is listed as broken or made only if their distance also changes by more than 0.5 Å.", "cells_with_a_value": 5, "median_barrier_to_permeation_eV": {"r²SCAN+rVV10": 0.22, "rev-vdW-DF2": 0.27, "PBE0-D3(BJ)": 0.22, "r²SCAN": 0.27}, "methods_with_dispersion_agree_on_that": {"on_the_sign": true, "spread_eV": 0.05, "as_a_percent_of_r²SCAN+rVV10's": 23}, "median_barrier_to_diffusion_eV": {"r²SCAN+rVV10": 0.27, "rev-vdW-DF2": 0.32, "PBE0-D3(BJ)": 0.28, "r²SCAN": 0.28}, "r²SCAN+rVV10's_medians_with_the_gas's_zero-point_energy_eV": {"permeation": 0.27, "diffusion": 0.3}, "rough_permeability": {"about": "By transition-state theory at each cell's highest top alone: (kT/h) × (q_top/q_gas) × exp(−E/kT) × L²/(3V) ÷ RT. E is the barrier to permeation with no zero-point energy, L the path's repeat and V the cell's volume. q_top is the partition function of the gas's vibrations there, less the lowest, and q_gas the free ideal gas's in a unit volume, both from the bottoms of their wells. Every method takes r²SCAN+rVV10's vibrations. For a dilute gas, the flux through a film is this times the difference in pressure, divided by the thickness. It leaves out other paths and tops, tunnelling, the film's own motion and any change in the film on heating. It's therefore uncertain by a power of ten at best, and by many where the barrier is high, the film is cold or the cells differ.", "median_log10_of_mol_per_m_s_Pa": {"25 °C": {"r²SCAN+rVV10": -17.4, "rev-vdW-DF2": -18.1, "PBE0-D3(BJ)": -17.3, "r²SCAN": -18.1}, "200 °C": {"r²SCAN+rVV10": -15.8, "rev-vdW-DF2": -16.3, "PBE0-D3(BJ)": -15.8, "r²SCAN": -16.3}, "400 °C": {"r²SCAN+rVV10": -15.0, "rev-vdW-DF2": -15.3, "PBE0-D3(BJ)": -15.0, "r²SCAN": -15.4}}, "r²SCAN+rVV10's_in_each_cell": {"25 °C": [-18.5, -14.1, -17.9, -16.1, -17.4], "200 °C": [-16.5, -13.7, -16.0, -15.0, -15.8], "400 °C": [-15.5, -13.4, -15.1, -14.3, -15.0]}}, "by_cell": {"cell 1": {"search": "The potential tried 74 windows and relaxed 32 hops among 21 sites, in 10,278 force calls. The path repeats after 11.8 Å. DFT was run at 2 of its 3 tops, and at 3 of rival paths.", "highest_top": {"energy_above_the_free_gas_eV": {"r²SCAN+rVV10": 0.28, "rev-vdW-DF2": 0.32, "PBE0-D3(BJ)": 0.31, "r²SCAN": 0.33}, "r²SCAN+rVV10": {"it_is": "a converged saddle", "zero-point_energy_above_the_free_gas's_eV": 0.05, "gas's_wavenumbers_per_cm": [330, 460], "nearest_contacts_Å": "He···H 2.07, He···O 2.35, He···O 2.40, He···O 2.41, He···O 2.52, He···O 2.55", "gas's_Bader_charge": -0.02, "from_its_centre_to_the_untouched_film's_nearest_atom_Å": 1.98, "film's_largest_move_Å": "O 0.16", "film's_strain_energy_eV": 0.05, "film's_bonds_changed": "none", "film's_atoms_within_4_Å_of_that_centre": "H 1.08 1.65 -0.62; O -0.54 -0.31 -2.26; O 0.04 -2.09 1.18; O -0.56 0.20 2.33; O 1.24 1.53 -1.57; O 1.07 2.03 1.11; Si -0.20 1.75 2.10; Si 0.03 1.17 -2.56; Si -0.15 -1.35 2.60; O -1.54 -2.44 -0.88; Si -1.72 -1.39 -2.11; Si -0.57 -3.20 0.17; O -1.48 2.49 1.48; O -2.98 -0.43 -1.75; O -1.10 2.35 -2.48; O 1.27 -1.37 3.35"}}, "barrier_to_diffusion_eV": {"r²SCAN+rVV10": 0.32, "rev-vdW-DF2": 0.38, "PBE0-D3(BJ)": 0.36, "r²SCAN": 0.34}, "the_step_across_that_top_in_r²SCAN+rVV10": {"gas's_move_Å": 5.9, "film's_largest_move_Å": 0.1, "smallest_ring_found_that_the_gas_passes_through": "Si₇O₇", "top_above_the_minima_on_its_two_sides,_at_the_relaxations'_settings_eV": [0.29, 0.32]}}, "cell 2": {"search": "The potential tried 72 windows and relaxed 31 hops among 29 sites, in 5,464 force calls. The path repeats after 11.9 Å. DFT was run at 6 of its 6 tops, and at 0 of rival paths.", "highest_top": {"energy_above_the_free_gas_eV": {"r²SCAN+rVV10": 0.05, "rev-vdW-DF2": 0.08, "PBE0-D3(BJ)": 0.05, "r²SCAN": 0.09}, "r²SCAN+rVV10": {"it_is": "a converged saddle", "zero-point_energy_above_the_free_gas's_eV": 0.03, "gas's_wavenumbers_per_cm": [170, 320], "nearest_contacts_Å": "He···O 2.55, He···O 2.57, He···O 2.66, He···O 2.70, He···O 3.06, He···Si 3.13", "gas's_Bader_charge": -0.01, "from_its_centre_to_the_untouched_film's_nearest_atom_Å": 2.49, "film's_largest_move_Å": "O 0.07", "film's_strain_energy_eV": 0.01, "film's_bonds_changed": "none", "film's_atoms_within_4_Å_of_that_centre": "O 1.25 -0.29 -2.20; O -2.27 1.03 0.63; O 2.24 -1.43 -0.03; O -0.72 0.08 2.60; O 1.00 -1.82 2.25; Si -1.91 1.09 2.22; H -1.93 2.41 -0.67; Si 2.43 -1.23 -1.62; Si -0.50 -1.52 2.75; Si 1.78 -2.54 1.04; O -1.54 -2.35 1.83; Si 1.24 1.06 -3.09; Si -3.50 0.18 -0.04; O -0.22 1.77 -3.05; O -3.26 0.24 -1.63; O -3.47 -1.36 0.40; O 0.86 -3.66 0.34; Si -2.64 -2.71 0.72; O -1.94 3.04 -1.42; O -1.95 -3.36 -0.62; O 2.35 2.06 -2.44"}}, "barrier_to_diffusion_eV": {"r²SCAN+rVV10": 0.1, "rev-vdW-DF2": 0.14, "PBE0-D3(BJ)": 0.11, "r²SCAN": 0.11}, "the_step_across_that_top_in_r²SCAN+rVV10": {"gas's_move_Å": 3.5, "film's_largest_move_Å": 0.1, "smallest_ring_found_that_the_gas_passes_through": "Si₁₀O₁₀", "top_above_the_minima_on_its_two_sides,_at_the_relaxations'_settings_eV": [0.1, 0.05]}}, "cell 3": {"search": "The potential tried 74 windows and relaxed 42 hops among 29 sites, in 14,095 force calls. The path repeats after 16.5 Å. DFT was run at 4 of its 11 tops, and at 8 of rival paths.", "highest_top": {"energy_above_the_free_gas_eV": {"r²SCAN+rVV10": 0.27, "rev-vdW-DF2": 0.32, "PBE0-D3(BJ)": 0.28, "r²SCAN": 0.32}, "r²SCAN+rVV10": {"it_is": "a converged saddle", "zero-point_energy_above_the_free_gas's_eV": 0.04, "gas's_wavenumbers_per_cm": [230, 470], "nearest_contacts_Å": "He···O 2.33, He···O 2.36, He···O 2.56, He···O 2.58, He···O 2.60, He···Si 2.67", "gas's_Bader_charge": -0.02, "from_its_centre_to_the_untouched_film's_nearest_atom_Å": 2.05, "film's_largest_move_Å": "O 0.37", "film's_strain_energy_eV": 0.09, "film's_bonds_changed": "none", "film's_atoms_within_4_Å_of_that_centre": "O 2.32 0.24 0.02; O -2.25 -0.67 0.14; O 0.98 1.15 -2.06; O -1.76 1.88 0.03; O 1.33 -1.81 1.31; Si -2.40 0.72 0.92; O -1.59 0.68 2.33; Si 2.65 -1.23 0.60; Si 2.45 0.98 -1.40; O -1.02 -2.96 0.74; Si -2.41 -2.27 0.23; Si 0.15 -2.77 1.86; O 1.13 -2.69 -2.12; O -0.45 -2.05 3.16; Si 0.69 0.86 -3.63; Si -2.04 3.16 -0.91; O 3.15 -2.26 -0.52"}}, "barrier_to_diffusion_eV": {"r²SCAN+rVV10": 0.32, "rev-vdW-DF2": 0.38, "PBE0-D3(BJ)": 0.33, "r²SCAN": 0.32}, "the_step_across_that_top_in_r²SCAN+rVV10": {"gas's_move_Å": 5.0, "film's_largest_move_Å": 0.5, "smallest_ring_found_that_the_gas_passes_through": "Si₉O₉", "top_above_the_minima_on_its_two_sides,_at_the_relaxations'_settings_eV": [0.33, 0.15]}}, "cell 4": {"search": "The potential tried 72 windows and relaxed 23 hops among 27 sites, in 5,316 force calls. The path repeats after 11.6 Å. DFT was run at 3 of its 8 tops, and at 0 of rival paths.", "highest_top": {"energy_above_the_free_gas_eV": {"r²SCAN+rVV10": 0.16, "rev-vdW-DF2": 0.19, "PBE0-D3(BJ)": 0.16, "r²SCAN": 0.21}, "r²SCAN+rVV10": {"it_is": "a converged saddle", "zero-point_energy_above_the_free_gas's_eV": 0.04, "gas's_wavenumbers_per_cm": [180, 410], "nearest_contacts_Å": "He···O 2.42, He···O 2.44, He···O 2.54, He···O 2.73, He···O 2.85, He···Si 2.89", "gas's_Bader_charge": -0.02, "from_its_centre_to_the_untouched_film's_nearest_atom_Å": 2.19, "film's_largest_move_Å": "O 0.25", "film's_strain_energy_eV": 0.05, "film's_bonds_changed": "none", "film's_atoms_within_4_Å_of_that_centre": "O -1.04 0.63 -2.09; O 0.63 -0.71 2.25; O 1.37 1.50 -1.52; O -1.93 -1.04 1.63; O 0.51 -2.74 0.59; Si 1.49 -1.91 1.59; Si -0.89 -0.68 2.78; Si 0.13 1.64 -2.53; O -3.03 0.33 -0.40; O 2.73 -1.33 0.76; H -2.42 2.10 0.39; Si -2.64 0.39 -1.99; Si -3.16 -0.98 0.60; O -1.97 2.91 0.69; O -1.27 0.80 3.28; Si 2.98 1.48 -1.70; O 3.70 0.77 -0.46; O 0.43 2.76 2.62; O -3.09 -2.31 -0.28"}}, "barrier_to_diffusion_eV": {"r²SCAN+rVV10": 0.2, "rev-vdW-DF2": 0.25, "PBE0-D3(BJ)": 0.22, "r²SCAN": 0.21}, "the_step_across_that_top_in_r²SCAN+rVV10": {"gas's_move_Å": 4.4, "film's_largest_move_Å": 0.1, "smallest_ring_found_that_the_gas_passes_through": "Si₇O₇", "top_above_the_minima_on_its_two_sides,_at_the_relaxations'_settings_eV": [0.09, 0.2]}}, "cell 5": {"search": "The potential tried 74 windows and relaxed 31 hops among 27 sites, in 9,020 force calls. The path repeats after 12.0 Å. DFT was run at 3 of its 8 tops, and at 3 of rival paths.", "highest_top": {"energy_above_the_free_gas_eV": {"r²SCAN+rVV10": 0.22, "rev-vdW-DF2": 0.27, "PBE0-D3(BJ)": 0.22, "r²SCAN": 0.27}, "r²SCAN+rVV10": {"it_is": "a converged saddle", "zero-point_energy_above_the_free_gas's_eV": 0.04, "gas's_wavenumbers_per_cm": [320, 390], "nearest_contacts_Å": "He···H 1.78, He···H 2.23, He···O 2.43, He···O 2.44, He···O 2.50, He···O 2.62", "gas's_Bader_charge": -0.02, "from_its_centre_to_the_untouched_film's_nearest_atom_Å": 1.54, "film's_largest_move_Å": "H 0.39", "film's_strain_energy_eV": 0.06, "film's_bonds_changed": "none", "film's_atoms_within_4_Å_of_that_centre": "H -0.42 1.70 -0.33; H 0.22 -2.14 -0.61; O -1.16 0.08 -2.14; O 1.80 -1.34 0.94; O 0.37 0.36 2.45; O -0.61 -2.31 -1.07; O -0.82 2.53 -0.05; Si 1.63 -0.65 2.41; Si -1.07 -1.53 -2.40; O -1.89 -0.89 2.23; Si -1.17 0.40 2.90; Si -2.10 2.53 0.94; Si 3.20 -1.28 0.10; O -1.78 1.80 2.37; O 3.54 0.30 -0.02; Si -1.44 1.37 -3.06; O 2.91 -1.86 -1.38; O -3.34 1.67 0.30; O -0.12 2.32 -3.03"}}, "barrier_to_diffusion_eV": {"r²SCAN+rVV10": 0.27, "rev-vdW-DF2": 0.32, "PBE0-D3(BJ)": 0.28, "r²SCAN": 0.28}, "the_step_across_that_top_in_r²SCAN+rVV10": {"gas's_move_Å": 3.1, "film's_largest_move_Å": 0.3, "smallest_ring_found_that_the_gas_passes_through": "Si₁₁O₁₁", "top_above_the_minima_on_its_two_sides,_at_the_relaxations'_settings_eV": [0.03, 0.23]}}}, "run_times": ["r²SCAN+rVV10 relaxation and vibrations of the free gas, in VASP (1 atoms): 45 s on 16 vCPUs (AMD EPYC).", "single points in r²SCAN+rVV10, then rev-vdW-DF2, then r²SCAN, then PBE0-D3(BJ), in VASP, 16 runs (1 to 118 atoms): 185 to 1,883 s each on 16 vCPUs (AMD EPYC, Intel Xeon).", "r²SCAN+rVV10 relaxation of the film alone, in VASP, 6 runs (117 atoms): 204 to 743 s each on 16 vCPUs (AMD EPYC, Intel Xeon).", "the search for sites and paths with the learned potential PET-MAD-S 1.6, 5 runs (118 atoms): 799 to 3,799 s each on 16 vCPUs (AMD EPYC, Intel Xeon).", "r²SCAN+rVV10 relaxation of the gas at a site, in VASP, 20 runs (118 atoms): 164 to 440 s each on 16 vCPUs (AMD EPYC, Intel Xeon).", "r²SCAN+rVV10 search for the saddle at a top, in VASP, 32 runs (118 atoms): 285 to 1,290 s each on 16 vCPUs (AMD EPYC, Intel Xeon).", "r²SCAN+rVV10 relaxations from both sides of the highest top, in VASP, 5 runs (118 atoms): 718 to 1,166 s each on 16 vCPUs (AMD EPYC, Intel Xeon).", "single points in r²SCAN+rVV10, in VASP, 10 runs (117 atoms): 252 to 379 s each on 16 vCPUs (AMD EPYC, Intel Xeon).", "r²SCAN+rVV10 vibrations of the gas in the held film, in VASP, 10 runs (118 atoms): 308 to 596 s each on 16 vCPUs (AMD EPYC, Intel Xeon)."]}